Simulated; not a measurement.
{"formula": "Na2PtSe2", "space_group": "Cmc2_1", "property": "refractive index and optical absorption", "method": {"name": "r²SCAN by independent particles, moved to HSE06's gap, without excitons, local fields, phonons or spin–orbit coupling", "program": "dft", "known_error": "In our tests on 54 crystals with direct gaps over 1.2 eV, it missed the refractive index measured below the gap by 3% on average, while Abbe numbers were about a quarter too high, and absorption near the edge was often only half the measured."}, "notes": ["If p, d or f levels of Pt form a band edge, spin–orbit coupling mixes them, which can brighten a weak or forbidden transition, though not one that parity forbids, and can shrink the spread between polarisations.", "The onsets share the error of HSE06's gap. In our tests on nine compounds of Pd, Pt or Ir without moments, none an oxide, fluoride or chloride, HSE06 missed the measured gap by 0.3 eV on average, either way.", "Coordinates of k are in the reciprocal axes of the conventional cell.", "The remaining notes are on the crystal's structure and ground state.", "The gap in r²SCAN is typically 20 to 30% too narrow, by our tests."], "caution": "Some of these results are doubtful; see the notes after them.", "values": {"refractive_index_at_long_wavelengths": 2.56, "electronic_permittivity": 6.53, "refractive_index_at_589_nm": 2.87, "refractive_index_at_589_nm_by_polarisation": {"along a": 3.29, "along b": 2.5, "along c": 2.75}, "birefringence_at_long_wavelengths": 0.599, "birefringence_at_589_nm": 0.794, "abbe_number": null, "onset_of_direct_absorption_at_1_per_μm_eV": 2.45, "onset_above_band_gap_eV": 0.63, "onset_of_direct_absorption_at_10_per_μm_eV": 2.66, "direct_absorption_at_589_nm_per_μm": 0, "efficiency_of_an_ideal_solar_cell_0.5_μm_thick_by_direct_absorption_percent": 9.4}, "structure": {"cell": {"a": 3.709, "b": 10.743, "c": 11.309}, "sites": [["Na", "4a", 0, 0.0619, 0], ["Na", "4a", 0, 0.3255, 0.2285], ["Pt", "4a", 0, 0.3632, 0.8819], ["Se", "4a", 0, 0.051, 0.2609], ["Se", "4a", 0, 0.2225, 0.5029]], "relaxed_in": "r²SCAN", "starting_structure": "a calculated one from the Materials Project"}, "ground_state": {"method": "r²SCAN", "program": "dft", "energy_above_hull_meV_per_atom": 0, "magnetic_order": "none"}, "notes_on_the_results": {"notes": ["Every transition is moved up by 0.75 eV, which makes the least direct gap 2.40 eV, as in HSE06. The band gap in HSE06 is 1.83 eV, and without phonons nothing is absorbed between the two.", "The transition across r²SCAN's least direct gap, at a point near k = (0.22, 0, 0), is weak: its Kane energy 2|p|²/m is 0.09 eV, as a mean over polarisations (0.00 along a, 0.26 along b and 0.00 along c). The first transition at that point whose mean Kane energy is 1 eV or more lies 1.24 eV higher.", "Some polarisation reaches 1 per μm at 2.40 eV, and at 2.52 eV all of them do, a spread of 0.11 eV. By axis, it is first reached at 2.47 eV along a, 2.40 eV along b and 2.52 eV along c.", "Up to 9 eV, the mean ε₂, smoothed, has peaks of 10 at 3.8 eV and 7.6 at 6.4 eV.", "The mean index rises by 0.5040 from 656 to 486 nm, for an Abbe number of 3.7, which doesn't count, since the crystal absorbs at or near those wavelengths.", "Sunlight (AM1.5G) offers 19.0 mA/cm² above the band gap of 1.83 eV, of which a film 500 nm thick on a mirror, with no reflection at its front, absorbs 6.8. With only the radiative loss of a perfect absorber with that gap, a film's efficiency would be 9.4%. That counts only direct absorption. With so indirect a gap a real film also absorbs with a phonon's help, as silicon does, and could be far more efficient.", "Spin–orbit coupling, which is left out, narrows the least direct gap by 0.12 eV, and may move the onsets by as much.", "The remaining notes are on the crystal's structure and ground state.", "An estimate puts this formula's other structure higher. It rests on a stored DFT result in the DFT code's r²SCAN+rVV10, shifted by a fit to the scale of the DFT code's r²SCAN. Only the shift depends on a structure that a learned potential relaxed."]}, "run_times": {"this_property": ["HSE06 single point with band energies (10 atoms, 96 k-points, bands at 4 k-points): 3.2 min on 16 vCPUs (AMD EPYC).", "r²SCAN single point with independent-particle optics, 2 runs (10 atoms, 80 k-points): 27 s (1 k-point for the optics, 28 empty bands) and 6.7 min (53 empty bands) on 4 vCPUs (Intel Xeon).", "Together these used 80 vCPU-minutes."]}}